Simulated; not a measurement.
{"formula": "Cs2CuBr4", "space_group": "Pnma", "property": "a calculation that gave no result", "of": {"calculation": "magnetocrystalline anisotropy", "settings": {"functional": "r2SCAN", "self-consistent": false}}, "method": {"name": "magnetocrystalline anisotropy, for the crystal as relaxed in r²SCAN+U+rVV10 (U = 3 eV on Cu)", "program": "dft"}, "notes": ["The remaining notes are on the crystal's structure and ground state.", "In our tests on five chlorides and bromides, the gap in r²SCAN with a U was up to 1.5 eV too narrow.", "r²SCAN+U+rVV10 can choose the wrong magnetic order, or give one to a crystal that really has none."], "structure": {"cell": {"a": 10.092, "b": 7.851, "c": 12.76}, "sites": [["Cs", "4c", 0.0067, 0.25, 0.1657], ["Cs", "4c", 0.1265, 0.25, 0.6076], ["Cu", "4c", 0.2299, 0.25, 0.9196], ["Br", "4c", -0.0026, 0.25, 0.8799], ["Br", "4c", 0.3474, 0.25, 0.0817], ["Br", "8d", 0.2028, 0.0183, 0.3552]], "relaxed_in": "r²SCAN+U+rVV10 (U = 3 eV on Cu)", "starting_structure": "a measured one from the Crystallography Open Database"}, "ground_state": {"method": "r²SCAN+U+rVV10", "program": "dft", "energy_above_hull_meV_per_atom": 5, "magnetic_order": "antiferromagnetic"}, "notes_on_the_results": {"notes": ["The anisotropy is not settled, since second variation couldn't be solved, and self-consistent runs alone aren't made for an order of so low a symmetry. The finest k-mesh has 12 points, with a smearing of 0.05 eV."]}, "run_times": {"this_calculation": ["r²SCAN single point with force-theorem magnetic anisotropy, stopped by an error (56 atoms, 12 k-points, spin-polarised): 42 min on 16 vCPUs (AMD EPYC).", "r²SCAN single point (56 atoms, 12 k-points, spin-polarised): 3.8 min on 16 vCPUs (AMD EPYC).", "pymatgen, Ewald sums of magnetic dipoles: 1 s on 4 vCPUs (AMD EPYC).", "Together these used 12 vCPU-hours."]}}